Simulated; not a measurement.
{"formula": "BaAl4S7", "space_group": "Pmn2_1", "property": "spin–orbit splittings at the band edges", "method": {"name": "r²SCAN with spin–orbit coupling", "program": "dft", "known_error": "In our tests on 11 semiconductors with no atom heavier than tellurium, r²SCAN's split-off energies were typically 5% under the measured ones (in Carrier and Wei, arXiv:cond-mat/0403409), while its gaps are usually too narrow, and its spin splittings have had only one test against measurement (Sakano et al., arXiv:1205.3005)."}, "notes": ["The bands, and so the gap, were made self-consistent with spin–orbit coupling, with no atom moved.", "Coordinates of k are in the reciprocal axes of the conventional cell.", "The remaining notes are on the crystal's structure and ground state.", "The gap in r²SCAN is typically 20 to 30% too narrow, by our tests."], "structure": {"cell": {"a": 14.909, "b": 6.253, "c": 5.925}, "sites": [["Ba", "2a", 0, 0.1561, 0], ["Al", "4b", 0.1194, 0.6708, 0.4007], ["Al", "4b", 0.2479, 0.1848, 0.4175], ["S", "2a", 0, 0.8556, 0.515], ["S", "4b", 0.1168, 0.3282, 0.5056], ["S", "4b", 0.1193, 0.694, 0.0231], ["S", "4b", 0.2511, 0.1672, 0.0284]], "relaxed_in": "r²SCAN", "starting_structure": "a measured one from the Crystallography Open Database"}, "values": {"r²SCAN_gap_without_the_coupling_eV": 3.59, "r²SCAN_gap_with_the_coupling_eV": 3.58, "valence_top_at": "zone-boundary point k = (0.5, 0, 0.5)", "conduction_bottom_at": "Γ", "valence_spin_splitting_meV": 0, "valence_spin_splitting_coefficient_α_eV_Å": "under 0.05", "conduction_spin_splitting_meV": 0, "conduction_spin_splitting_coefficient_α_eV_Å": "under 0.05"}, "ground_state": {"method": "r²SCAN", "program": "dft", "energy_above_hull_meV_per_atom": 0, "magnetic_order": "none"}, "notes_on_the_results": {"notes": ["Without the coupling, neither edge is a threefold level that lies clear of the other bands, so no split-off energy is given.", "Spins at the valence edge: the band's two branches lie within 1 meV of each other. Near the zone-boundary point k = (0.5, 0, 0.5) they have no splitting that is linear in k, or one with a coefficient under 0.05 eV Å.", "Spins at the conduction edge: the band's two branches lie within 1 meV of each other. Near Γ they have no splitting that is linear in k, or one with a coefficient under 0.05 eV Å."]}, "run_times": {"this_property": ["r²SCAN+SOC single point with band energies (24 atoms, 18 k-points, with a search for the band edges): 7.3 min on 16 vCPUs (AMD EPYC)."]}}